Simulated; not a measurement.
{"formula": "SrAl", "space_group": "P6_3/mmc", "property": "relaxed structure and formation energy", "method": {"name": "r²SCAN+rVV10", "program": "dft", "known_error": "On layered crystals in our tests, it missed measured formation enthalpies by 0.08 eV per atom and volumes by 1.9% on average. Its competing phases and elements may have used any of our builds. Put on one zero, their energies agreed within 0.13 meV per atom in nine of ten, but about one magnetic run in fifty ended in another state."}, "notes": ["A learned potential took the relaxation's first steps, and DFT finished it. No distortion of lower symmetry was looked for, except any that an order of spins or orbitals brings, so the crystal may be unstable against one.", "The hull is built from a list of measured and predicted phases of these elements, in the same method. Most of those were relaxed by a learned potential and then loosely by DFT, which in a few left the potential's cell as it was.", "The states at the Fermi level are averaged over about 0.1 eV.", "A label such as Al1 counts that element's sites, in the structure's order."], "structure": {"cell": {"a": 4.493, "c": 16.829}, "sites": [["Sr", "4f", "1/3", "2/3", 0.6146], ["Al", "2b", 0, 0, 0.25], ["Al", "2c", "1/3", "2/3", 0.25]], "relaxed_in": "r²SCAN+rVV10", "before_relaxation": {"source": "a calculated one from the Alexandria database", "space_group": "P6_3/mmc", "cell": {"a": 4.497, "c": 16.821}, "sites": [["Sr", "4f", "1/3", "2/3", 0.6138], ["Al", "2b", 0, 0, 0.25], ["Al", "2c", "1/3", "2/3", 0.25]]}}, "values": {"formation_energy_eV_per_atom": -0.229, "energy_above_hull_meV_per_atom": 32, "cohesive_energy_eV_per_atom": 3.07, "band_gap_eV": 0.0, "states_at_fermi_level_per_eV_per_atom": 0.4, "unenhanced_sommerfeld_coefficient_mJ_per_K2_per_mol_of_atoms": 0.94, "density_g_per_cm3": 2.59, "volume_Å3_per_atom": 36.78, "magnetic_order": "none", "dimensions_of_bonding": 2, "is_polar": false, "nearest_neighbours_Å": {"Al–Al": 2.59, "Sr–Al": 3.45}, "neighbours": {"Sr": "6 Al at 3.45 Å", "Al1": "3 Al at 2.59 Å and 6 Sr at 3.45 Å", "Al2": "3 Al at 2.59 Å and 6 Sr at 3.45 Å"}, "lowest_mixture_of_other_formulas": [{"formula": "Sr8Al7", "space_group": "P2_13", "share_of_atoms": 0.625, "formation_energy_eV_per_atom": -0.245, "structure_is_from": "the Materials Project"}, {"formula": "Sr4Al5", "space_group": "P6_3/mmc", "share_of_atoms": 0.375, "formation_energy_eV_per_atom": -0.288, "structure_is_by_analogy": true}], "energy_above_that_mixture_meV_per_atom": 32}, "measured": ["Measured on SrAl (phase not stated): density 2.782 g/cm³ (X-ray density)."], "notes_on_the_results": {"notes": ["The strongest bonds, judged by their lengths, form layers, and the shortest contact between those is Sr–Sr at 4.65 Å.", "The formation energy is relative to fcc Sr (ferromagnetic in r²SCAN+rVV10, unlike the real metal; the moments lower that metal by about 8 meV per Sr atom) and fcc Al.", "Another structure of this formula, one built by analogy with a form of EuAl, in space group Pmmn, lies 21 meV per atom below the crystal. That structure has a formation energy of −0.250 eV per atom and 29.9 Å³ per atom, and is listed with 20 atoms in its primitive cell. On its own mesh of k-points, that structure's gap is zero in r²SCAN+rVV10.", "No lower state came from starting with parallel or opposed spins."]}, "run_times": {"relaxation_and_ground_state": ["The learned potential PET-MAD, first guess at the structure, which DFT may not use (8 atoms): 9 s on 4 vCPUs (Intel Xeon).", "r²SCAN+rVV10 single point, 6 runs (8 atoms): from 7 s (192 k-points, light settings) to 28 s (192 k-points, spin-polarised, light settings) on 4 vCPUs, summing to 1.9 min.", "r²SCAN+rVV10 single point, 3 runs (spin-polarised, light settings): from 12 s to 15 s (both of those: 16 atoms, 96 k-points) on 16 vCPUs, summing to 40 s.", "r²SCAN+rVV10 relaxation, 2 runs (8 atoms): 6 s (192 k-points, 6 steps) and 9 s (363 k-points, 5 steps) on 16 vCPUs (AMD EPYC).", "r²SCAN+rVV10 single point with band energies (8 atoms, 243 k-points, bands at 90 k-points): 7 s on 16 vCPUs (AMD EPYC).", "Together these used 25 vCPU-minutes."]}}